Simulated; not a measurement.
{"material": "amorphous SiO₂/largely crystalline HfO₂ with an oxide layer of 50% Nb and 50% Y", "family": "dipole layers between amorphous silica and largely crystalline hafnia", "design": {"dopant": "Nb", "codopant": "Y", "share": 50}, "added_cations_1e14_per_cm2": {"Nb": 3.63, "Y": 3.63}, "method": "Learned potentials made this structure. NEP89 quenched the two films, and PET-MAD relaxed them, and then, with every mass set to 25 u, melted the middle of the stack at 5000 K, held it at 3200 K for 4.5 ps, cooled it to 1400 K in 9 ps and then to 100 K, and relaxed it. r²SCAN at 500 eV (PAW, Γ point, dipole correction) then relaxed it for up to 12 steps, towards 0.12 eV/Å. Atoms tagged 0 stayed where the potentials put them, and those tagged 2 moved as one body. The undoped stacks' and crystalline oxides' values were calculated beforehand in the DFT code, with the same PAW files. A threshold shift is the vacuum step of a blank, which is the same stack with a layer of HfO₂, less this stack's.", "check_against_measurements": "This method missed its check: for six elements, differences between mean shifts were 0.32 V off, where 0.25 was allowed and predicting no change gives 0.44. That supports a large change's direction, and not its size. The other quantities are unchecked. No measured shift was compared for Nb. Measured with Y alone, in other stacks: −0.14 V for 0.1 nm of its oxide, and −0.22 V for 0.7 nm (Zheng et al., IEEE Transactions on Electron Devices, 2022).", "limits": "There is no silicon channel, gate metal or fixed charge, and the layer was put at the interface by hand. The potentials have no explicit long-range electrostatics. PET-MAD's energies favour large dipoles more than r²SCAN's do, so it probably exaggerates differences between layers. The slab's free faces can set its gap. The melt's height is fixed by an assumed volume for each oxide, which the added thickness mostly repeats.", "note": "This is one small glass. Its step scatters from glass to glass by 0.6 to 1.2 V, depending on the layer, so only the mean of many is a prediction. A state's shares are as the DFT code divides it among the atoms, and another division would give other shares.", "zero_of_the_shifts": "The blank only adds HfO₂ to HfO₂, which should shift nothing, yet its vacuum step lies 0.26 ± 0.05 V from that of the stack with no layer, for an unknown cause. So the zero of these shifts is unsure by about that much, and those from the blank were mostly more negative than the measured ones. This layer's mean shift is negative from the blank and positive from the stack with no layer, so the calculation doesn't show which way it moves a threshold.", "threshold_shift_of_all_cells_V": {"mean": -0.158, "standard_error": 0.061, "cells": 126, "mean_from_the_stack_with_no_layer": 0.104}, "r2SCAN": {"vacuum_step_hafnia_less_silica_eV": -0.165, "slab_gap_eV": 3.162, "highest_filled_state_shares": {"Si": 0.0, "O": 0.96, "Hf": 0.04, "Y": 0.0, "Nb": 0.0}, "lowest_empty_state_shares": {"Si": 0.01, "O": 0.3, "Hf": 0.02, "Y": 0.01, "Nb": 0.66}, "threshold_shift_V": -1.917, "largest_force_left_eV_per_angstrom": 0.108, "dopants": {"Nb": {"effective_coordination_number": 4.8, "oxygen_bond_angstrom": 1.92, "share_of_its_oxygens_on_Si": 0.35, "share_of_its_oxygens_on_Hf": 0.35}, "Y": {"effective_coordination_number": 5.52, "oxygen_bond_angstrom": 2.28, "share_of_its_oxygens_on_Si": 0.38, "share_of_its_oxygens_on_Hf": 0.52}}, "Si_O_Si_bridges": 42, "oxygens_on_one_Si": 12, "O_O_bonds": 0}, "structure_from_the_learned_potentials": {"cell_angstrom": [10.5, 10.5, 30.0], "elements": "Si Si Si O O Si O Si O O O O O Si O Si O Si O O O Si O O Si O O O O O Si Si Si O Si Si O Si O O O O Si O Si O O O O O Si Si O O O Si Si O O O Si O O Si O O O O O O O O Hf O O O Hf O O O O O O O O O O O Hf Hf O O O O Hf O Hf Hf Hf Hf Hf O O O O Hf O Hf O Hf Hf O O O O Hf O O Hf O Hf Hf Hf O O Hf Hf O Hf Hf O O O O Hf O O O O O O O O O O O O Y O O O Nb O O Nb Y Y O Nb O O O O Nb O Y O O", "tags": "100000100111101010100010000011111100110000011010001111111110111101101000122212212212222111111221112121211212122211211122211221112212212111221221111111111111111111111111", "positions_angstrom": [[4.536, 5.123, 11.76], [4.351, 6.326, 9.056], [2.448, 8.462, 8.207], [2.838, 4.144, 6.367], [7.627, 9.33, 5.509], [5.653, 1.527, 7.956], [5.331, 0.606, 9.181], [7.677, 0.293, 6.204], [6.146, 0.677, 6.637], [1.684, 2.154, 12.234], [8.378, 6.251, 12.739], [3.924, 6.085, 10.59], [6.401, 7.894, 12.133], [7.079, 5.138, 6.31], [7.646, 9.946, 11.207], [1.261, 4.443, 6.617], [2.18, 3.779, 10.278], [0.442, 7.311, 6.558], [4.779, 9.515, 10.971], [1.574, 8.473, 6.824], [0.241, 3.421, 5.816], [9.214, 2.897, 6.132], [10.061, 2.346, 13.573], [8.537, 1.519, 5.473], [8.112, 7.9, 6.139], [5.745, 7.101, 8.898], [7.882, 7.853, 7.76], [10.353, 6.924, 8.009], [10.273, 3.321, 10.81], [7.806, 8.962, 16.165], [0.132, 7.428, 9.569], [9.208, 10.16, 10.786], [7.185, 6.527, 11.707], [0.322, 5.936, 10.295], [7.291, 6.694, 8.749], [4.309, 4.074, 7.046], [10.221, 0.486, 11.861], [9.052, 6.808, 14.086], [3.362, 9.729, 8.555], [4.557, 2.524, 7.358], [8.149, 4.062, 5.748], [8.451, 0.153, 7.622], [8.473, 1.536, 8.49], [9.73, 8.667, 10.284], [4.062, 10.463, 9.857], [7.405, 5.312, 7.901], [1.523, 8.262, 9.524], [3.285, 7.091, 8.121], [7.002, 2.208, 8.56], [9.685, 7.836, 5.705], [6.206, 9.474, 11.811], [0.014, 2.204, 12.03], [7.906, 6.62, 10.232], [6.555, 0.824, 15.901], [2.009, 9.913, 15.812], [9.279, 9.061, 15.51], [3.231, 8.877, 15.72], [9.153, 0.964, 9.816], [9.86, 0.093, 15.593], [4.376, 4.826, 8.48], [2.872, 2.649, 11.195], [6.157, 5.274, 11.666], [4.151, 3.507, 11.744], [0.733, 4.384, 9.865], [0.984, 4.418, 8.237], [3.232, 1.21, 10.499], [5.956, 0.045, 13.028], [9.368, 2.627, 7.73], [9.251, 8.468, 13.986], [7.318, 6.586, 5.575], [1.026, 5.926, 5.979], [5.529, 4.662, 6.12], [9.075, 9.766, 20.496], [3.745, 6.331, 22.704], [6.232, 1.084, 24.464], [3.745, 9.83, 22.706], [6.575, 2.428, 20.438], [6.274, 6.331, 22.507], [1.027, 6.327, 22.528], [2.63, 6.077, 19.867], [6.231, 4.582, 24.461], [3.432, 1.077, 24.524], [10.278, 3.016, 18.45], [8.672, 8.079, 24.527], [0.986, 4.577, 24.484], [6.232, 8.087, 24.457], [9.001, 2.824, 22.712], [3.529, 4.067, 17.246], [5.892, 9.806, 20.224], [3.508, 7.893, 19.1], [4.912, 7.985, 20.797], [1.524, 8.206, 19.126], [8.278, 6.514, 15.468], [6.274, 9.838, 22.503], [2.284, 6.328, 24.107], [5.158, 2.748, 15.212], [0.666, 6.463, 20.186], [6.117, 2.631, 17.092], [10.119, 1.076, 23.007], [7.482, 10.391, 17.558], [7.525, 9.829, 24.092], [7.541, 0.637, 20.586], [1.028, 9.829, 22.526], [4.038, 5.837, 13.091], [3.91, 9.846, 19.386], [2.283, 2.826, 24.107], [5.031, 6.394, 18.732], [10.116, 4.576, 23.01], [9.274, 9.977, 18.503], [7.524, 6.328, 24.094], [2.283, 9.828, 24.108], [9.001, 9.827, 22.71], [0.058, 4.578, 20.748], [5.242, 3.066, 18.943], [6.276, 2.827, 22.504], [0.724, 2.601, 20.109], [2.733, 3.109, 19.883], [7.464, 8.438, 20.655], [7.524, 2.825, 24.093], [3.432, 8.078, 24.523], [4.863, 4.58, 22.988], [3.936, 4.643, 19.249], [6.433, 6.581, 20.37], [1.029, 2.822, 22.525], [3.747, 2.829, 22.708], [8.744, 4.476, 18.401], [3.7, 1.345, 19.073], [2.774, 4.186, 14.595], [4.862, 8.082, 22.986], [4.864, 1.08, 22.987], [6.048, 0.905, 18.642], [0.988, 8.079, 24.484], [8.67, 4.575, 24.525], [1.71, 0.995, 18.948], [10.117, 8.078, 23.009], [5.239, 4.774, 20.839], [10.18, 1.015, 20.884], [7.744, 6.248, 18.92], [0.988, 1.08, 24.484], [8.674, 1.075, 24.526], [4.888, 1.15, 20.891], [9.002, 6.328, 22.715], [3.431, 4.58, 24.522], [10.108, 8.044, 20.909], [8.056, 2.022, 17.408], [4.017, 1.472, 17.079], [10.33, 8.167, 16.428], [1.233, 0.68, 14.174], [2.857, 7.811, 14.557], [1.914, 6.001, 16.318], [3.458, 8.206, 17.151], [0.123, 6.17, 16.344], [4.966, 6.165, 15.723], [10.308, 6.015, 18.361], [3.417, 5.997, 14.869], [0.919, 9.796, 17.802], [9.755, 2.42, 16.083], [6.383, 8.888, 18.369], [3.166, 2.859, 15.865], [3.369, 1.269, 14.256], [9.724, 4.508, 16.394], [1.405, 2.101, 15.868], [4.635, 9.563, 15.268], [5.168, 0.733, 14.617], [0.04, 6.222, 14.368], [6.682, 6.869, 17.002], [7.023, 4.42, 17.192], [7.924, 3.729, 20.031]]}, "structure_after_r2SCAN": {"cell_angstrom": [10.5, 10.5, 30.0], "elements": "Si Si Si O O Si O Si O O O O O Si O Si O Si O O O Si O O Si O O O O O Si Si Si O Si Si O Si O O O O Si O Si O O O O O Si Si O O O Si Si O O O Si O O Si O O O O O O O O Hf O O O Hf O O O O O O O O O O O Hf Hf O O O O Hf O Hf Hf Hf Hf Hf O O O O Hf O Hf O Hf Hf O O O O Hf O O Hf O Hf Hf Hf O O Hf Hf O Hf Hf O O O O Hf O O O O O O O O O O O O Y O O O Nb O O Nb Y Y O Nb O O O O Nb O Y O O", "tags": "100000100111101010100010000011111100110000011010001111111110111101101000122212212212222111111221112121211212122211211122211221112212212111221221111111111111111111111111", "positions_angstrom": [[4.548, 5.06, 11.71], [4.351, 6.326, 9.056], [2.448, 8.462, 8.207], [2.838, 4.144, 6.367], [7.627, 9.33, 5.509], [5.653, 1.527, 7.956], [5.349, 0.588, 9.167], [7.677, 0.293, 6.204], [6.146, 0.677, 6.637], [1.681, 2.098, 12.193], [8.359, 6.042, 12.691], [3.907, 6.068, 10.584], [6.445, 7.799, 12.092], [7.079, 5.138, 6.31], [7.644, 9.878, 11.125], [1.261, 4.443, 6.617], [2.18, 3.723, 10.244], [0.442, 7.311, 6.558], [4.815, 9.432, 10.908], [1.574, 8.473, 6.824], [0.241, 3.421, 5.816], [9.214, 2.897, 6.132], [10.051, 2.259, 13.548], [8.537, 1.519, 5.473], [8.112, 7.9, 6.139], [5.745, 7.101, 8.898], [7.882, 7.853, 7.76], [10.353, 6.924, 8.009], [10.275, 3.288, 10.801], [7.796, 8.77, 16.06], [0.146, 7.4, 9.573], [9.211, 10.127, 10.76], [7.202, 6.422, 11.659], [0.344, 5.912, 10.291], [7.291, 6.694, 8.749], [4.309, 4.074, 7.046], [10.233, 0.426, 11.828], [9.069, 6.595, 14.022], [3.362, 9.729, 8.555], [4.557, 2.524, 7.358], [8.149, 4.062, 5.748], [8.451, 0.153, 7.622], [8.473, 1.536, 8.49], [9.742, 8.637, 10.265], [4.092, 10.428, 9.85], [7.405, 5.312, 7.901], [1.531, 8.243, 9.521], [3.285, 7.091, 8.121], [7.002, 2.208, 8.56], [9.685, 7.836, 5.705], [6.234, 9.375, 11.764], [0.02, 2.157, 12.017], [7.949, 6.588, 10.201], [6.512, 0.604, 15.836], [1.986, 9.698, 15.731], [9.27, 8.859, 15.412], [3.205, 8.656, 15.631], [9.151, 0.949, 9.804], [9.851, -0.111, 15.467], [4.376, 4.826, 8.48], [2.872, 2.601, 11.172], [6.164, 5.189, 11.524], [4.17, 3.447, 11.668], [0.737, 4.352, 9.869], [0.984, 4.418, 8.237], [3.254, 1.159, 10.494], [5.984, -0.087, 12.987], [9.368, 2.627, 7.73], [9.257, 8.253, 13.893], [7.318, 6.586, 5.575], [1.026, 5.926, 5.979], [5.529, 4.662, 6.12], [9.014, 9.523, 20.42], [3.652, 6.073, 22.615], [6.139, 0.827, 24.374], [3.652, 9.573, 22.617], [6.491, 2.178, 20.363], [6.181, 6.074, 22.418], [0.934, 6.069, 22.439], [2.58, 5.836, 19.775], [6.138, 4.325, 24.372], [3.339, 0.82, 24.435], [10.27, 2.79, 18.354], [8.579, 7.821, 24.438], [0.893, 4.32, 24.395], [6.139, 7.83, 24.368], [8.908, 2.566, 22.623], [3.482, 3.863, 17.156], [5.833, 9.559, 20.134], [3.47, 7.649, 18.998], [4.834, 7.744, 20.704], [1.49, 7.977, 19.051], [8.304, 6.314, 15.412], [6.181, 9.58, 22.414], [2.19, 6.07, 24.018], [5.138, 2.542, 15.143], [0.624, 6.228, 20.12], [6.106, 2.42, 17.019], [10.026, 0.818, 22.918], [7.46, 10.172, 17.476], [7.432, 9.572, 24.002], [7.463, 0.379, 20.509], [0.935, 9.572, 22.437], [4.108, 5.699, 13.087], [3.87, 9.606, 19.231], [2.19, 2.569, 24.018], [5.004, 6.147, 18.659], [10.023, 4.318, 22.92], [9.241, 9.751, 18.428], [7.431, 6.071, 24.005], [2.19, 9.571, 24.019], [8.908, 9.569, 22.621], [-0.025, 4.336, 20.633], [5.182, 2.832, 18.841], [6.183, 2.57, 22.415], [0.682, 2.352, 20.028], [2.685, 2.872, 19.797], [7.389, 8.191, 20.572], [7.431, 2.568, 24.004], [3.339, 7.82, 24.434], [4.77, 4.323, 22.899], [3.883, 4.401, 19.181], [6.368, 6.34, 20.306], [0.936, 2.565, 22.436], [3.654, 2.572, 22.619], [8.73, 4.239, 18.356], [3.662, 1.108, 18.964], [2.81, 3.98, 14.482], [4.769, 7.824, 22.896], [4.771, 0.823, 22.898], [6.019, 0.688, 18.55], [0.895, 7.822, 24.395], [8.577, 4.318, 24.436], [1.672, 0.761, 18.864], [10.024, 7.821, 22.92], [5.188, 4.5, 20.752], [10.114, 0.767, 20.787], [7.72, 5.995, 18.896], [0.895, 0.822, 24.395], [8.581, 0.817, 24.437], [4.802, 0.898, 20.787], [8.909, 6.07, 22.626], [3.338, 4.322, 24.433], [10.038, 7.795, 20.81], [8.044, 1.787, 17.284], [3.985, 1.254, 16.958], [10.309, 7.964, 16.339], [1.223, 0.472, 14.099], [2.835, 7.59, 14.465], [1.871, 5.758, 16.235], [3.426, 7.94, 17.04], [0.075, 5.951, 16.285], [4.98, 5.966, 15.691], [10.276, 5.802, 18.28], [3.42, 5.797, 14.861], [0.887, 9.567, 17.736], [9.734, 2.227, 15.975], [6.361, 8.656, 18.276], [3.144, 2.663, 15.775], [3.344, 1.068, 14.157], [9.66, 4.296, 16.32], [1.383, 1.897, 15.764], [4.593, 9.365, 15.173], [5.136, 0.547, 14.564], [0.043, 5.991, 14.29], [6.688, 6.648, 16.958], [7.01, 4.202, 17.139], [7.88, 3.406, 19.917]]}, "run_times": ["melt and quench of 2 cells with the learned potential PET-MAD, 64 runs (168 atoms): 2,430 to 6,181 s each on 4 vCPUs (AMD EPYC, Intel Xeon).", "r²SCAN relaxation, 128 runs (168 atoms): 105 to 1,023 s each on 16 vCPUs (AMD EPYC, Intel Xeon).", "HSE06 single point, 4 runs (168 atoms): 433 to 1,474 s each on 16 vCPUs (AMD EPYC, Intel Xeon)."]}